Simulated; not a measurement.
{"formula": "Co3Si", "space_group": "Pm-3m", "property": "magnetic ground state among collinear orders", "method": {"name": "r²SCAN", "program": "dft", "known_error": "On metals of V to Ni other than oxides and halides in our tests, it told rightly whether a magnet has a net moment or is an antiferromagnet in 82 of 96, made strong magnets' net moments 14% too large on average, and gave moments to 13 of 22 that have no magnetic order. Its competing phases and elements may have used any of our builds. Put on one zero, their energies agreed within 0.13 meV per atom in nine of ten, but about one magnetic run in fifty ended in another state."}, "notes": ["The moments are spins alone, and a site's is that within a sphere whose radius is about 0.4 of its atom's shortest bond.", "Moments that are too large can reverse the polarisation's sign, as they do in iron.", "r²SCAN puts the magnetic metals Cr, Fe and Co too low in energy beside many of their compounds, so one that has been made can seem unstable, most of all where that element is among its competing phases.", "In our tests r²SCAN made most magnetic metals' net moments too large, a few by over half. A weak moment can be several times too large, and even a large one may not be real."], "caution": "Some of these results are doubtful; see the notes after them.", "structure": {"cell": {"a": 3.515}, "sites": [["Co", "3c", 0, 0.5, 0.5], ["Si", "1a", 0, 0, 0]], "relaxed_in": "r²SCAN", "starting_structure": "a calculated one from the Alexandria database"}, "values": {"magnetic_order": "ferromagnetic", "kind_of_order_is_decided_in_this_method": true, "net_moment_μB_per_formula_unit": 4.45, "magnetisation_T": 1.19, "site_moments_μB": {"Co": 1.57, "Si": -0.06}, "spin_polarisation_at_fermi_level_percent": -41, "list_of_orders": [{"order": "parallel spins", "energy_meV_per_magnetic_atom": 0}, {"order": "spins opposed in 1/4 of the Co–Co pairs at 2.48 Å and half at 3.51 Å", "energy_meV_per_magnetic_atom": 17.7}, {"order": "spins opposed in 1/3 of the Co–Co pairs at 2.48 Å and 1/3 at 3.51 Å", "energy_meV_per_magnetic_atom": 47}, {"order": "spins opposed in half of the Co–Co pairs at 2.48 Å and all at 3.51 Å", "energy_meV_per_magnetic_atom": 59}]}, "ground_state": {"method": "r²SCAN", "program": "dft", "energy_above_hull_meV_per_atom": 115}, "notes_on_the_results": {"notes": ["By their coarse meshes of k-points, the list's energies can be several meV off.", "The polarisation is averaged over about 0.1 eV, and is negative since it favours the minority spin.", "Another structure of this formula, one built by analogy with a form of Fe₃Si, in space group Fm-3m, lies 115 meV per atom below the crystal.", "This is the lowest state found from eight collinear starts. The list's distances and energies, per Co, are from rougher runs with fewer k-points, on the structure relaxed from parallel spins. With the two compared states relaxed and with the full k-points, the best other state lies 5.5 meV per Co higher. The best other state turns over less often than the simplest orders do, as with two layers up and two down, or unevenly, as with one spin in four. Against parallel spins, the lowest of the simplest lies at +31 meV per Co with the full k-points. The list leaves out further states, from +79 up."]}}